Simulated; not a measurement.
{"material": "amorphous Al₆₅Hf₃₅ oxide", "family": "amorphous high-κ oxides", "design": {"base": "Hf", "second": "Al", "second_percent": 65, "third": null, "third_percent": 0, "fourth": null, "fourth_percent": 0, "nitrogen": 0}, "nominal_atomic_percent": {"Al": 24.3, "Hf": 13.08, "O": 62.62}, "method": "One cell of this glass, which learned potentials quenched from the melt and DFT then relaxed. One cell's values scatter about the glass's. Springs kept the hot anions from pairing. So fast a quench leaves more disorder than a real glass has, and the composition may really crystallise or unmix. VASP then calculated the cells in r²SCAN+rVV10 at one k-point, without spin. A cell counts as relaxed if no force is over 0.15 eV/Å. A learned potential proposes how the ions follow a strain or a field, and directions in which it slides are pinned. That can leave one cell's modulus a fifth too high. The moduli are Voigt's averages, an upper bound. Neighbours are counted within 1.32 times the cation's usual distance to its three nearest anions, and their means are over the cations. The mean bond length averages each kind of bond's median. The formation energy is from the elements' crystals and molecules, whose runs had their own cutoff and k-meshes, with no correction. The electrons' responses are plain r²SCAN's. The spectrum is of independent electrons on a finer mesh, with the empty bands raised by HSE06's shift. Tauc's line is fitted where α is 30,000 to 200,000 per cm, and no gap is given where it ends well below the cells' lowest transitions. The index is at 633 nm, from ε∞ in a finite field, with that spectrum's dispersion.", "check_against_measurements": {"summary": "Against measurements on dense films and bulk glasses of oxides and oxynitrides, this method's mean error, and its root-mean-square error in a change, were: density 1% low and 5% (45 cases); Young's modulus 18% low and 21% (29 cases); index 1% high and 3% (34 cases); dielectric constant κ 3% low and 37% (76 cases); Tauc gap 13% low and 23% (31 cases, and 1 with no value). Over amorphous materials of all sorts, they were 1% high and 2% for 50 bond lengths, and 1% high and 13% for 53 coordination numbers. No formation energy or thermal conductivity was compared.", "properties": {"density": {"bar": "met", "least_change_taken_as_resolved": "12%"}, "Young's modulus": {"bar": "missed, with an error in a change of 21% (23% among films), against a bar of 11% and 64% for predicting no change", "least_change_taken_as_resolved": "26%"}, "refractive index": {"bar": "missed, with an error in a change of 4.1% among films, against a bar of 3.5% and 19% for predicting no change", "least_change_taken_as_resolved": "7%"}, "dielectric constant κ": {"bar": "missed, with an error in a change of 37% (45% among films), against a bar of 15% and 90% for predicting no change", "least_change_taken_as_resolved": "57%"}, "Tauc gap": {"bar": "missed, with an error in a change of 23%, against a bar of 9% and 39% for predicting no change", "least_change_taken_as_resolved": "26%"}, "mean bond length": {"bar": "missed, with an error in a change of 2.7% among films, against a bar of 2% and 22% for predicting no change", "least_change_taken_as_resolved": "4%"}, "mean coordination number": {"bar": "missed, with an error in a change of 13% (15% among films), against a bar of 10% and 69% for predicting no change", "least_change_taken_as_resolved": "17%"}}}, "atoms_in_the_cell": {"Al": 24, "Hf": 13, "O": 62}, "density_g_per_cm3": 5.874, "youngs_modulus_gpa": 159.042, "mean_coordination": 5.243, "mean_bond_length_angstrom": 1.936, "formation_energy_ev_per_atom": -3.415, "static_dielectric_constant": 11.571, "refractive_index": 1.847, "tauc_gap_ev": 5.772, "bulk_modulus_gpa": 137.81, "shear_modulus_gpa": 60.812, "electronic_dielectric_constant": 3.34, "hse06_gap_between_levels_at_gamma_ev": 5.352, "failures": [], "structure_from_the_learned_potential": {"cubic_cell_side_angstrom": 10.439, "positions_angstrom": {"Al": [[9.571, 10.035, 0.407], [10.13, 6.833, 8.295], [8.637, 5.103, 4.747], [8.298, 1.613, 9.694], [2.181, 4.178, 1.613], [7.027, 9.5, 4.896], [9.525, 8.126, 3.805], [9.568, 9.497, 6.404], [4.516, 8.661, 5.693], [4.465, 10.193, 2.79], [8.18, 2.043, 6.273], [0.505, 6.021, 3.654], [5.378, 1.484, 5.176], [1.817, 8.849, 7.587], [4.563, 4.945, 7.813], [0.271, 1.172, 7.987], [1.02, 3.09, 10.098], [6.089, 2.266, 8.21], [2.156, 6.48, 9.672], [2.24, 1.146, 5.829], [0.133, 3.233, 4.515], [4.427, 8.051, 9.047], [1.844, 9.087, 4.546], [9.48, 7.138, 0.666]], "Hf": [[6.844, 7.198, 6.968], [6.549, 9.546, 0.186], [3.17, 3.854, 4.889], [8.108, 4.61, 8.997], [3.204, 6.998, 2.808], [5.086, 5.864, 0.606], [8.602, 0.812, 2.972], [3.849, 1.02, 10.135], [1.489, 1.29, 2.27], [5.771, 5.763, 4.45], [5.511, 2.974, 2.219], [8.464, 4.226, 1.814], [1.129, 4.434, 7.143]], "O": [[0.01, 10.332, 1.868], [7.577, 2.535, 2.557], [10.22, 1.786, 3.551], [9.769, 5.019, 7.96], [6.075, 4.204, 8.553], [7.706, 0.852, 4.818], [0.699, 2.81, 8.399], [9.481, 0.799, 6.776], [5.148, 1.278, 3.418], [7.453, 5.183, 3.384], [8.59, 8.606, 0.209], [3.661, 5.813, 4.411], [2.009, 0.377, 4.253], [9.056, 3.443, 5.505], [4.038, 6.052, 9.102], [6.494, 4.424, 1.026], [2.646, 8.251, 8.973], [0.371, 7.098, 9.969], [1.447, 6.274, 7.872], [1.676, 0.268, 7.352], [9.605, 6.629, 4.793], [3.149, 4.239, 6.995], [7.42, 5.626, 5.87], [3.755, 1.968, 5.66], [5.431, 10.164, 5.444], [0.001, 9.253, 4.901], [5.13, 8.298, 7.421], [2.741, 8.743, 6.084], [0.626, 3.135, 1.382], [5.219, 6.522, 2.501], [6.818, 0.81, 9.163], [7.947, 8.858, 6.306], [9.848, 7.157, 2.357], [3.131, 0.223, 1.752], [1.478, 7.59, 3.776], [8.129, 2.658, 8.11], [5.829, 9.507, 1.941], [9.858, 0.627, 9.447], [1.252, 2.592, 5.808], [1.745, 5.58, 2.482], [9.859, 4.504, 3.367], [5.904, 7.555, 10.103], [3.736, 8.831, 3.79], [5.141, 3.756, 4.197], [8.155, 9.213, 3.5], [8.133, 0.567, 0.88], [0.045, 8.512, 7.571], [1.143, 4.839, 5.089], [5.194, 5.91, 6.529], [4.682, 9.698, 9.755], [6.371, 2.197, 6.45], [8.217, 6.788, 8.363], [3.976, 4.184, 1.393], [8.656, 5.635, 0.331], [6.027, 7.829, 4.972], [3.219, 6.924, 0.791], [1.95, 1.616, 0.05], [4.386, 2.068, 8.591], [8.73, 3.181, 10.416], [5.292, 1.67, 0.802], [2.367, 3.008, 3.19], [1.846, 4.655, 10.204]]}}, "structure_relaxed_by_dft": {"cubic_cell_side_angstrom": 10.383, "positions_angstrom": {"Al": [[9.522, 9.947, 0.392], [10.057, 6.796, 8.248], [8.615, 5.079, 4.741], [8.289, 1.576, 9.594], [2.157, 4.124, 1.54], [6.961, 9.435, 4.844], [9.515, 8.068, 3.784], [9.496, 9.45, 6.359], [4.472, 8.603, 5.655], [4.43, 10.148, 2.763], [8.114, 2.035, 6.247], [0.553, 5.973, 3.672], [5.377, 1.494, 5.106], [1.786, 8.742, 7.539], [4.529, 4.931, 7.752], [0.294, 1.161, 7.916], [0.637, 3.165, 10.128], [6.017, 2.249, 8.172], [2.112, 6.463, 9.635], [2.273, 1.134, 5.823], [0.135, 3.192, 4.56], [4.38, 8.034, 9.02], [1.844, 9.038, 4.506], [9.41, 7.096, 0.676]], "Hf": [[6.779, 7.174, 6.944], [6.482, 9.543, 0.182], [3.172, 3.861, 4.84], [8.037, 4.596, 8.977], [3.219, 6.959, 2.764], [5.101, 5.782, 0.539], [8.571, 0.771, 2.949], [3.734, 1.06, 10.119], [1.466, 1.302, 2.313], [5.792, 5.729, 4.381], [5.558, 2.971, 2.153], [8.633, 4.138, 1.813], [1.146, 4.385, 7.16]], "O": [[10.373, 10.272, 1.869], [7.606, 2.511, 2.483], [10.161, 1.747, 3.603], [9.73, 4.977, 7.973], [6.006, 4.189, 8.512], [7.62, 0.865, 4.774], [0.72, 2.767, 8.394], [9.408, 0.801, 6.743], [5.123, 1.296, 3.353], [7.467, 5.096, 3.335], [8.496, 8.546, 0.232], [3.683, 5.802, 4.382], [2.032, 0.384, 4.238], [9.003, 3.428, 5.528], [3.987, 6.016, 9.043], [6.568, 4.338, 0.866], [2.61, 8.226, 8.954], [0.346, 7.122, 9.917], [1.433, 6.277, 7.818], [1.69, 0.236, 7.316], [9.593, 6.605, 4.811], [3.146, 4.206, 6.947], [7.389, 5.622, 5.831], [3.758, 1.984, 5.596], [5.372, 10.116, 5.385], [0.011, 9.228, 4.87], [5.073, 8.273, 7.383], [2.707, 8.649, 6.04], [0.393, 3.27, 1.516], [5.229, 6.435, 2.435], [6.786, 0.791, 9.077], [7.877, 8.821, 6.272], [9.789, 7.066, 2.354], [3.077, 0.195, 1.723], [1.46, 7.568, 3.702], [8.051, 2.659, 8.081], [5.81, 9.442, 1.965], [9.846, 0.573, 9.373], [1.242, 2.548, 5.832], [1.798, 5.508, 2.505], [9.847, 4.486, 3.454], [5.871, 7.528, 10.01], [3.706, 8.785, 3.758], [5.148, 3.735, 4.122], [8.13, 9.142, 3.486], [8.097, 0.577, 0.837], [0.011, 8.465, 7.522], [1.185, 4.804, 5.106], [5.163, 5.884, 6.467], [4.604, 9.682, 9.734], [6.32, 2.203, 6.416], [8.154, 6.728, 8.335], [3.979, 4.134, 1.317], [8.688, 5.553, 0.341], [5.983, 7.789, 4.93], [3.21, 6.883, 0.762], [1.904, 1.89, 0.269], [4.315, 2.042, 8.548], [8.979, 3.12, 10.257], [5.274, 1.611, 0.771], [2.359, 2.986, 3.145], [1.681, 4.666, 10.169]]}}, "run_times": ["melt and quench on the learned potential PET-MAD-S 1.6, 6 runs (99 atoms): 6,459 to 6,876 s each on 4 vCPUs (AMD EPYC).", "r²SCAN+rVV10 relaxation in VASP, 6 runs (99 atoms): 202 to 462 s each on 16 vCPUs (AMD EPYC, Intel Xeon).", "r²SCAN response to a field in VASP, 4 runs (99 atoms): 540 to 1,547 s each on 16 vCPUs (AMD EPYC, Intel Xeon).", "r²SCAN+rVV10 force constants in VASP, 4 runs (99 atoms): 486 to 800 s each on 16 vCPUs (AMD EPYC, Intel Xeon).", "r²SCAN+rVV10 elastic constants in VASP, 6 runs (99 atoms): 595 to 1,334 s each on 16 vCPUs (AMD EPYC, Intel Xeon).", "HSE06 levels in VASP, 4 runs (99 atoms): 114 to 201 s each on 16 vCPUs (AMD EPYC).", "r²SCAN optical spectrum in VASP, 4 runs (99 atoms): 350 to 662 s each on 16 vCPUs (AMD EPYC, Intel Xeon)."]}